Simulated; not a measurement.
{"formula": "HgZn2Se3", "space_group": "Cc", "property": "vacancy", "of": {"defect": "Se vacancy", "site": ["Se", "4a", 0.1405, 0.0947, 0.3961], "charge": 0}, "method": {"name": "r²SCAN+rVV10 supercell, relaxed in a fixed cell", "program": "dft", "known_error": "In 25 pure metals the vacancy's energy was 0.3 eV from the measured one on average and up to 1.1 eV off, and five vacancies other than O's in compounds with a gap were 0.2 to 1.1 eV too low; no alloy or metallic compound was checked, and of magnetic compounds only two oxides, whose O vacancies were 0.3 and 0.9 eV too high."}, "notes": ["It is in a supercell of 60 atoms that repeats every 11.5 Å.", "In the compound the chemical potential of Se is at most its element's, and wherever it is lower, the vacancy costs less by as much.", "Only the neutral defect was calculated, though in a crystal with a gap a charged one may cost less.", "An element's sites are numbered in the order in which the structure lists them.", "The values leave out spin–orbit coupling.", "The remaining notes are on the crystal's structure and ground state.", "Without spin–orbit coupling, a narrow gap in r²SCAN+rVV10 of a compound of Sb, Te, Hg or Tl can be too wide as well as too narrow.", "With spin–orbit coupling a gap in r²SCAN+rVV10 is usually too narrow, so it needn't be nearer the real one than the gap without."], "values": {"formation_energy_with_its_atom_put_in_its_element_eV": 2.04, "the_same_with_no_atom_moved_eV": 3.53, "element_as": "trigonal Se (space group P3_121)", "change_of_net_moment_muB": 0.0}, "structure": {"cell": {"a": 7.094, "b": 12.335, "c": 7.073, "beta": 109.09}, "sites": [["Hg", "4a", 0, 0.0873, 0], ["Zn", "4a", 0.0025, 0.417, 0.0037], ["Zn", "4a", 0.0034, 0.2545, 0.5056], ["Se", "4a", 0.1055, 0.4184, 0.3698], ["Se", "4a", 0.1379, 0.2629, 0.8726], ["Se", "4a", 0.1405, 0.0947, 0.3961]], "relaxed_in": "r²SCAN+rVV10", "starting_structure": "a calculated one from the Alexandria database"}, "ground_state": {"method": "r²SCAN+rVV10", "program": "dft", "energy_above_hull_meV_per_atom": 15, "magnetic_order": "none"}, "notes_on_the_results": {"notes": ["Of the sites that DFT relaxed, the cheapest is Se3. In the unrelaxed cell, electrons or holes crowd the bands, for which our own rough estimate has taken 0.18 eV off. Without such corrections, relaxing gains 1.67 eV.", "Relaxing moves the nearest atoms: 2 Zn by 0.42 Å outwards on average; 2 Hg by 0.90 Å inwards on average. The only distance that shortens by 0.4 Å or more, to under 3.6 Å, is Hg–Hg, from 4.14 to 2.70 Å.", "The crystal's gap in r²SCAN+rVV10 is 0.87 eV, and the vacancy leaves no level deep in it, and no free electrons or holes. Its filled levels lie in the valence band or near it, so any electrons that it frees lie that low, which doesn't rule out a deep donor.", "A learned potential (PET-OMat) gave DFT its first guesses. It also pushed the atoms around this vacancy to look for other minima, and the lowest that it reached in that way led DFT to a higher form. From the undistorted crystal, DFT reached the same energy. Also relaxed: Se3 from a pushed guess, 0.07 eV higher (its largest move is Hg's 1.77 Å and its shortest new contact is Hg–Zn at 2.85 Å); Se1, 0.31 eV higher (its largest move is Hg's 1.83 Å and its shortest new contact is Hg–Zn at 2.91 Å); Se2, 0.32 eV higher (its largest move is Hg's 1.88 Å and its shortest new contact is Hg–Zn at 2.91 Å)."]}, "run_times": {"this_property": ["The learned potential PET-OMat, relaxations of a supercell with a vacancy (59 atoms, 3 defect positions): 55 s on 16 vCPUs (Intel Xeon).", "r²SCAN+rVV10 relaxation in a fixed cell, 8 runs (9 k-points): from 47 s (60 atoms, 6 steps) to 3.8 min (59 atoms, 14 steps) on 16 vCPUs, summing to 15 min.", "r²SCAN+rVV10 single point, 20 runs: from 23 s (12 atoms, 150 k-points) to 2.5 min (59 atoms, 30 k-points) on 16 vCPUs, summing to 27 min.", "r²SCAN+rVV10 single point (12 atoms, 45 k-points): 15 s on 4 vCPUs (AMD EPYC).", "Together these used 11 vCPU-hours.", "Its runs, timed or not, include those on the perfect crystal, but not any shared ones behind its element's energy."]}}